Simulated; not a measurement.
{"material": "amorphous SiO₂/largely crystalline HfO₂ with an oxide layer of 50% Ca and 50% Dy", "family": "dipole layers between amorphous silica and largely crystalline hafnia", "design": {"dopant": "Ca", "codopant": "Dy", "share": 50}, "added_cations_1e14_per_cm2": {"Ca": 3.63, "Dy": 3.63}, "method": "Learned potentials made this structure. NEP89 quenched the two films, and PET-MAD relaxed them, and then, with every mass set to 25 u, melted the middle of the stack at 5000 K, held it at 3200 K for 4.5 ps, cooled it to 1400 K in 9 ps and then to 100 K, and relaxed it. r²SCAN in our DFT code at 500 eV (PAW, Γ point, dipole correction) then relaxed it for up to 12 steps, towards 0.12 eV/Å. Atoms tagged 0 stayed where the potentials put them, and those tagged 2 moved as one body. The undoped stacks' and crystalline oxides' values were calculated beforehand in our DFT code, with the same PAW files. A threshold shift is the vacuum step of a blank, which is the same stack with a layer of HfO₂, less this stack's. The learned potential is poor for open 4f shells, so it melted Y in place of Dy, and only the DFT relaxation tells the two apart. There Dy is trivalent, with its 4f electrons held in the core, so their levels are left out of the gap.", "check_against_measurements": "This method missed its check: for six elements, differences between mean shifts were 0.32 V off, where 0.25 was allowed and predicting no change gives 0.44. That supports a large change's direction, and not its size. The other quantities are unchecked. No measured shift was compared for Ca. Measured with Dy alone, in other stacks: about −0.25 V from a 1 nm cap, of which an unknown share reached the interface (Van Elshocht et al., Journal of Vacuum Science and Technology B 27, 209, 2009).", "limits": "There is no silicon channel, gate metal or fixed charge, and the layer was put at the interface by hand. The potentials have no explicit long-range electrostatics. PET-MAD's energies favour large dipoles more than r²SCAN's do, so it probably exaggerates differences between layers. The slab's free faces can set its gap. The melt's height is fixed by an assumed volume for each oxide, which the added thickness mostly repeats.", "note": "This is one small glass. Its step scatters from glass to glass by 0.6 to 1.2 V, depending on the layer, so only the mean of many is a prediction. A state's shares are as our DFT code divides it among the atoms, and another division would give other shares.", "caution": "Some of these results are doubtful; see the notes after them.", "zero_of_the_shifts": "The blank only adds HfO₂ to HfO₂, which should shift nothing, yet its vacuum step lies 0.26 ± 0.05 V from that of the stack with no layer, for an unknown cause. So the zero of these shifts is unsure by about that much, and those from the blank were mostly more negative than the measured ones.", "threshold_shift_of_all_cells_V": {"mean": -0.68, "standard_error": 0.082, "cells": 128, "mean_from_the_stack_with_no_layer": -0.415}, "r2SCAN": {"vacuum_step_hafnia_less_silica_eV": -2.412, "slab_gap_eV": 3.382, "highest_filled_state_shares": {"Si": 0.04, "O": 0.94, "Hf": 0.0, "Dy": 0.0, "Ca": 0.02}, "lowest_empty_state_shares": {"Si": 0.0, "O": 0.42, "Hf": 0.56, "Dy": 0.02, "Ca": 0.0}, "threshold_shift_V": 0.629, "largest_force_left_eV_per_angstrom": 0.077, "dopants": {"Ca": {"effective_coordination_number": 4.88, "oxygen_bond_angstrom": 2.337, "share_of_its_oxygens_on_Si": 0.61, "share_of_its_oxygens_on_Hf": 0.67}, "Dy": {"effective_coordination_number": 5.08, "oxygen_bond_angstrom": 2.24, "share_of_its_oxygens_on_Si": 0.6, "share_of_its_oxygens_on_Hf": 0.65}}, "Si_O_Si_bridges": 38, "oxygens_on_one_Si": 20, "O_O_bonds": 0}, "structure_from_the_learned_potentials": {"cell_angstrom": [10.5, 10.5, 29.0], "elements": "Si Si Si O O Si O Si O O O O O Si O Si O Si O O O Si O O Si O O O O O Si Si Si O Si Si O Si O O O O Si O Si O O O O O Si Si O O O Si Si O O O Si O O Si O O O O O O O O O O Hf O Hf Hf Hf O O Hf O O O O O O Hf Hf O Hf Hf O O Hf Hf O O Hf Hf Hf O O O Hf O Hf O Hf Hf O O O O O Hf O O Hf O O O O O O O O O O Hf O O O O O Hf O O Hf O O O Hf Dy O O O Ca Dy O O Ca O O Dy Ca O Dy O Ca O", "tags": "011111111000010101011101111100100011001111100111110000000001000010010111211122221121122112212122121221212111221211121122111121211211222121222221111111111111111111", "positions_angstrom": [[6.223, 4.49, 6.535], [6.314, 4.259, 9.667], [8.556, 2.466, 10.715], [5.072, 7.902, 10.731], [6.687, 7.994, 12.811], [7.208, 8.447, 14.279], [0.997, 4.972, 9.186], [3.022, 9.572, 12.62], [2.44, 8.131, 13.195], [4.187, 0.811, 5.884], [7.568, 8.087, 5.986], [6.368, 3.982, 8.063], [7.666, 4.291, 5.787], [5.02, 2.503, 14.172], [9.73, 7.758, 7.467], [4.174, 2.522, 11.17], [4.166, 2.169, 8.078], [5.823, 8.891, 11.751], [9.373, 4.705, 7.721], [8.88, 2.061, 12.217], [4.894, 2.284, 12.586], [9.838, 0.486, 16.869], [4.89, 8.663, 6.339], [2.698, 3.11, 11.38], [4.984, 7.463, 16.512], [6.443, 5.82, 9.988], [6.069, 8.193, 15.517], [6.725, 9.866, 10.812], [3.679, 10.112, 8.178], [10.27, 10.38, 7.195], [7.364, 10.434, 9.417], [9.988, 9.17, 8.209], [6.169, 7.696, 6.795], [6.127, 0.39, 8.36], [5.476, 7.018, 9.447], [1.725, 6.935, 12.344], [9.416, 6.224, 5.438], [9.2, 7.764, 5.932], [9.795, 3.266, 10.067], [9.815, 6.926, 17.529], [9.898, 1.967, 17.699], [10.462, 9.926, 11.264], [1.088, 9.109, 10.505], [8.571, 9.499, 8.886], [10.389, 3.931, 8.734], [4.652, 9.624, 12.618], [8.105, 1.321, 9.711], [7.327, 3.549, 10.695], [2.844, 5.82, 11.923], [6.764, 1.765, 17.39], [9.216, 4.729, 6.091], [3.746, 9.859, 6.558], [6.428, 7.874, 8.418], [5.076, 3.48, 5.929], [2.205, 9.547, 6.017], [0.645, 10.102, 5.862], [0.906, 2.618, 6.192], [0.977, 9.071, 8.829], [0.717, 1.18, 5.39], [4.157, 6.394, 8.816], [3.995, 2.358, 6.458], [5.842, 6.102, 6.497], [2.51, 2.918, 6.066], [4.596, 0.791, 8.841], [4.389, 1.121, 10.392], [0.59, 2.769, 7.812], [10.373, 3.712, 5.515], [1.091, 7.511, 10.973], [10.183, 8.895, 5.166], [2.409, 0.15, 13.667], [4.843, 3.734, 10.246], [7.308, 10.067, 14.165], [9.773, 4.665, 22.011], [4.854, 1.171, 15.124], [6.162, 8.074, 19.748], [5.871, 7.192, 17.943], [1.024, 0.53, 22.304], [6.273, 8.438, 23.401], [2.769, 3.192, 23.404], [6.273, 9.912, 22.012], [4.204, 3.987, 18.319], [8.238, 3.467, 17.216], [6.272, 1.94, 21.819], [0.893, 8.203, 19.641], [4.214, 8.442, 19.827], [4.521, 1.895, 23.776], [1.023, 1.9, 23.777], [7.265, 3.151, 19.411], [6.189, 4.779, 19.112], [9.772, 3.194, 23.404], [2.774, 9.915, 22.018], [9.697, 6.364, 19.336], [6.27, 3.191, 23.403], [8.404, 10.342, 16.526], [1.023, 7.148, 23.777], [9.776, 8.443, 23.406], [2.71, 8.313, 18.644], [2.773, 1.942, 21.818], [0.496, 0.685, 15.726], [4.522, 0.528, 22.303], [4.52, 5.777, 22.297], [7.056, 1.026, 15.48], [6.276, 7.189, 21.814], [4.621, 5.646, 20.222], [8.018, 1.896, 23.775], [9.932, 9.543, 19.785], [6.804, 4.77, 17.263], [2.697, 1.327, 19.526], [8.024, 7.145, 23.77], [1.022, 5.782, 22.301], [6.538, 1.173, 19.338], [1.019, 4.342, 23.83], [9.451, 4.421, 18.618], [9.475, 4.39, 15.861], [10.349, 9.89, 17.923], [4.521, 4.336, 23.825], [0.507, 2.931, 15.848], [0.892, 0.666, 20.214], [9.779, 1.944, 21.82], [2.773, 8.441, 23.404], [4.596, 1.036, 20.079], [0.757, 6.053, 13.304], [3.736, 8.502, 16.776], [8.347, 0.62, 20.153], [8.021, 4.338, 23.826], [7.663, 5.918, 20.031], [9.775, 9.915, 22.017], [8.46, 8.235, 19.532], [2.63, 10.402, 18.155], [6.272, 4.662, 22.012], [2.796, 4.952, 19.606], [6.429, 9.755, 18.809], [4.524, 7.143, 23.77], [2.771, 7.192, 21.817], [9.783, 7.194, 21.818], [1.836, 3.116, 19.353], [8.021, 5.777, 22.299], [0.91, 5.514, 20.211], [2.769, 4.664, 22.015], [8.022, 0.527, 22.304], [4.525, 9.585, 23.828], [8.021, 9.587, 23.829], [1.025, 9.59, 23.834], [3.448, 4.405, 16.449], [2.114, 4.212, 13.276], [8.505, 7.698, 14.852], [8.752, 2.115, 15.476], [1.649, 4.725, 15.673], [0.028, 0.682, 13.042], [2.902, 5.07, 9.881], [3.952, 3.662, 14.577], [6.561, 2.865, 14.486], [10.368, 6.427, 15.418], [2.536, 9.68, 11.066], [4.455, 6.052, 15.967], [10.125, 2.777, 19.811], [8.601, 3.606, 13.748], [0.524, 2.87, 13.904], [2.854, 0.331, 15.878], [2.64, 6.275, 18.174], [8.044, 8.218, 17.119], [2.437, 2.421, 16.524]]}, "structure_after_r2SCAN": {"cell_angstrom": [10.5, 10.5, 29.0], "elements": "Si Si Si O O Si O Si O O O O O Si O Si O Si O O O Si O O Si O O O O O Si Si Si O Si Si O Si O O O O Si O Si O O O O O Si Si O O O Si Si O O O Si O O Si O O O O O O O O O O Hf O Hf Hf Hf O O Hf O O O O O O Hf Hf O Hf Hf O O Hf Hf O O Hf Hf Hf O O O Hf O Hf O Hf Hf O O O O O Hf O O Hf O O O O O O O O O O Hf O O O O O Hf O O Hf O O O Hf Dy O O O Ca Dy O O Ca O O Dy Ca O Dy O Ca O", "tags": "011111111000010101011101111100100011001111100111110000000001000010010111211122221121122112212122121221212111221211121122111121211211222121222221111111111111111111", "positions_angstrom": [[6.223, 4.49, 6.535], [6.39, 4.27, 9.654], [8.603, 2.473, 10.752], [5.172, 7.819, 10.805], [6.893, 8.104, 12.829], [7.486, 8.702, 14.218], [0.981, 4.995, 9.179], [3.082, 9.526, 12.614], [2.368, 8.131, 13.182], [4.187, 0.811, 5.884], [7.568, 8.087, 5.986], [6.368, 3.982, 8.063], [7.666, 4.291, 5.787], [5.344, 2.765, 14.01], [9.73, 7.758, 7.467], [4.27, 2.548, 11.142], [4.166, 2.169, 8.078], [5.904, 8.865, 11.771], [9.373, 4.705, 7.721], [8.982, 2.21, 12.276], [5.088, 2.327, 12.496], [10.175, 0.822, 16.761], [4.89, 8.663, 6.339], [2.824, 3.192, 11.406], [5.274, 7.786, 16.46], [6.535, 5.825, 9.973], [6.412, 8.469, 15.507], [6.719, 9.871, 10.803], [3.679, 10.112, 8.178], [10.27, 10.38, 7.195], [7.367, 10.441, 9.418], [9.988, 9.17, 8.209], [6.169, 7.696, 6.795], [6.127, 0.39, 8.36], [5.527, 7.001, 9.465], [1.553, 7.052, 12.225], [9.416, 6.224, 5.438], [9.2, 7.764, 5.932], [9.836, 3.236, 10.058], [10.136, 7.291, 17.451], [10.202, 2.302, 17.585], [10.647, 10.419, 11.09], [1.088, 9.31, 10.477], [8.571, 9.499, 8.886], [10.389, 3.931, 8.734], [4.709, 9.521, 12.666], [8.096, 1.312, 9.794], [7.398, 3.575, 10.686], [2.679, 6.024, 11.626], [7.1, 2.057, 17.209], [9.216, 4.729, 6.091], [3.746, 9.859, 6.558], [6.428, 7.874, 8.418], [5.076, 3.48, 5.929], [2.205, 9.547, 6.017], [0.645, 10.102, 5.862], [0.906, 2.618, 6.192], [0.977, 9.071, 8.829], [0.717, 1.18, 5.39], [4.209, 6.389, 8.83], [3.995, 2.358, 6.458], [5.842, 6.102, 6.497], [2.51, 2.918, 6.066], [4.596, 0.791, 8.841], [4.374, 1.124, 10.391], [0.59, 2.769, 7.812], [10.373, 3.712, 5.515], [0.717, 7.814, 11.1], [10.183, 8.895, 5.166], [2.572, 0.184, 13.631], [4.918, 3.74, 10.204], [7.508, 10.317, 14.04], [10.078, 5.076, 21.895], [5.17, 1.504, 15.05], [6.528, 8.419, 19.653], [6.147, 7.456, 17.892], [1.329, 0.941, 22.188], [6.578, 8.849, 23.285], [3.074, 3.602, 23.287], [6.578, 10.323, 21.896], [4.494, 4.406, 18.163], [8.527, 3.805, 17.074], [6.578, 2.35, 21.702], [1.266, 8.676, 19.627], [4.602, 8.869, 19.788], [4.826, 2.306, 23.66], [1.328, 2.311, 23.66], [7.464, 3.542, 19.189], [6.43, 5.199, 18.865], [10.078, 3.604, 23.287], [3.079, 10.326, 21.901], [9.964, 6.7, 19.228], [6.575, 3.601, 23.287], [8.774, 10.697, 16.297], [1.328, 7.559, 23.661], [10.081, 8.853, 23.289], [3.069, 8.763, 18.633], [3.078, 2.353, 21.702], [0.842, 1.038, 15.648], [4.828, 0.939, 22.187], [4.826, 6.187, 22.18], [7.407, 1.36, 15.284], [6.581, 7.599, 21.698], [4.917, 6.01, 20.113], [8.324, 2.306, 23.658], [10.26, 9.923, 19.698], [7.085, 5.093, 17.014], [3.011, 1.756, 19.387], [8.329, 7.556, 23.654], [1.327, 6.192, 22.184], [6.846, 1.527, 19.161], [1.324, 4.753, 23.714], [9.696, 4.777, 18.536], [9.86, 4.736, 15.81], [10.625, 10.211, 17.817], [4.826, 4.747, 23.708], [0.827, 3.256, 15.749], [1.21, 1.09, 20.094], [10.084, 2.355, 21.703], [3.079, 8.851, 23.287], [4.911, 1.442, 19.935], [0.706, 6.056, 13.192], [4.089, 8.894, 16.731], [8.656, 1.042, 20.026], [8.326, 4.748, 23.709], [7.902, 6.322, 19.879], [10.08, 10.326, 21.9], [8.795, 8.605, 19.444], [2.934, 10.809, 18.054], [6.577, 5.073, 21.895], [3.089, 5.381, 19.468], [6.791, 10.091, 18.66], [4.829, 7.554, 23.654], [3.077, 7.602, 21.7], [10.089, 7.605, 21.701], [2.124, 3.529, 19.185], [8.327, 6.188, 22.182], [1.196, 5.906, 20.104], [3.075, 5.075, 21.898], [8.328, 0.937, 22.187], [4.83, 9.996, 23.712], [8.327, 9.998, 23.713], [1.33, 10.001, 23.717], [3.814, 4.653, 16.236], [2.373, 4.478, 13.174], [8.832, 8.036, 14.777], [9.061, 2.52, 15.342], [2.015, 5.034, 15.524], [0.287, 0.985, 12.963], [2.937, 4.99, 9.74], [4.313, 3.979, 14.362], [6.883, 3.159, 14.236], [10.707, 6.762, 15.342], [2.618, 9.596, 11.052], [4.689, 6.409, 15.889], [10.444, 3.136, 19.677], [8.984, 4.004, 13.572], [0.826, 3.136, 13.812], [3.19, 0.615, 15.764], [2.929, 6.787, 18.16], [8.386, 8.629, 17.022], [2.796, 2.735, 16.392]]}, "notes_on_the_results": {"known_limit": "Where our DFT code holds a lanthanide's 4f shell in the core, it uses pslibrary's PAW files with an added f projector. That projector was set by agreement with VASP, so a repeat in VASP isn't wholly independent. "}, "run_times": ["melt and quench of 2 cells with the learned potential PET-MAD, 64 runs (162 atoms): 2,986 to 5,353 s each on 4 vCPUs (AMD EPYC, Intel Xeon).", "r²SCAN relaxation in our DFT code, 128 runs (162 atoms): 137 to 1,012 s each on 16 vCPUs (AMD EPYC, Intel Xeon).", "HSE06 single point in our DFT code, 4 runs (162 atoms): 480 to 729 s each on 16 vCPUs (AMD EPYC)."]}